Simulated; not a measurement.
{"case": "S in place of Si at the interface of MoSi₂(110) on Si(001)", "method": "The results below are calculated by density functional theory, and not measured. Each follows the name of its functional. The learned potential PET-MAD relaxed 273 starting structures. From its lowest, undistorted sites, forms found in other regions and displacements of the best, r²SCAN in our DFT code (PAW, 500 eV, Gaussian smearing of 0.1 eV) relaxed 36 to 0.02 eV/Å on a shifted 3×2 k-mesh, and gave the listed sites' values on 6×4. The slab has a dipole correction. Its two ends are held, at the distance that PET-MAD's relaxation or else the clean cell gave, unless r²SCAN's stress across it was over 0.3 GPa and so reset that. HSE06, also in our DFT code, ran on the whole cell at r²SCAN's structures. Its value is its difference from r²SCAN on 3×2, added to r²SCAN's. Taking that on 2×1 instead moves the energies and shifts that are given by up to 0.07 eV. For 2 of HSE06's sites our DFT code warned that a state with a gap or unpaired electrons might lie lower, which wasn't pursued. Band edges are the bulk crystal's in the same functional, placed in the cell by the potential at its atoms. For the lower density, only each region's lowest site, and any undistorted rival of a distorted one, were relaxed again by r²SCAN in a wider cell, with spin where they had it and values on 2×3. The meshes leave a change of under about 0.03 eV between the densities unresolved. A site has spin only where a moment is given. Nothing has spin–orbit coupling.", "check_against_measurements": "This method failed its check against measurements: r²SCAN missed 14 segregation and partition energies at silicides and germanides by 0.46 eV (root mean square), against 0.28 eV for guessing zero, though nearly all of those rest on one study each and about half weren't at equilibrium. Its shifts at the lowest site missed 22 measured changes in the effective barrier, mostly at unknown densities of dopant, by 0.26 eV, against 0.29 eV for guessing no change, and had the right sign for only 11 of the 15 that were 0.1 eV or more. No measurement tested the segregation energy from the semiconductor's interior, which site is lowest, the barriers themselves, or any value in HSE06 or at the lower density.", "numerical_checks": "In 24 cases at contacts, r²SCAN single points in VASP came within 0.08 eV of our DFT code's for one segregation energy each and any shift, and a finer k-mesh moved those by up to 0.04 eV. A longer search found no lower site for that energy but for a form of Se in Si that only a dense sheet can take. A slab thinner by a fifth moved four dopants' energies at one contact by up to 0.07 eV from the semiconductor's interior and 0.13 eV from the metal's.", "limits": "This is one ordered interface at 0 K, with one dopant atom in each cell. It has no steps, dislocations, vacancies, clusters or second phases, which can dominate a real sample, and nothing tests whether so much of the dopant would dissolve.", "interface": "Calculated figures here are r²SCAN's, unless another method is named. MoSi₂ (C11b, space group I4/mmm, with a = 3.20 and c = 7.82 Å before straining) is laid with its (110) face on Si(001), and its [1 −1 1] direction along the semiconductor's [1 1 0]. The semiconductor has r²SCAN's own lattice, and the contact is strained to fit it, by +2.3% along that direction and −1.8% across it. This orientation was picked because it fits a small cell, and needn't be the one in which a real film grows. The Si ends in a plane of 6 Si, with 2 bonds between those atoms. The next plane has 2 Si, and the one over it 10 Si and 5 Mo. At the interface, 2 Si lie off the contact's own sites, and are counted with it. The bonds from the semiconductor to the contact, up to 1.2 times the sum of the covalent radii, are 8 Si–Si of 2.41 to 2.62 Å and 6 Si–Mo of 2.50 to 2.71 Å. The slab has 29 Å of the semiconductor under 15 Å of the contact. The contact's far face is held on the strained crystal's sites, and is bare. Hydrogen closes every bond of the semiconductor's far face. The learned potential PET-MAD searched over where each crystal ends and how the two lie, with single atoms of Mo and Si added or removed, and r²SCAN relaxed 10 of its lowest structures. The lowest of those was taken. Short anneals with that potential then found no lower arrangement of the same atoms, and in r²SCAN another is only 0.15 eV higher. The search may have missed a lower structure, and kept only abrupt ones, so any mixing or further reaction of the two crystals is left out. The structure wasn't compared with a measured one.", "definitions": "The segregation energy is that of the cell with S on the lowest site found at the interface, less that with it on the lowest found in one side's interior, both in place of Si. It is negative where the dopant prefers the interface, which reaches from about 3.7 Å under the boundary to 3.2 Å over it. The boundary is the height at which Si, below, meets MoSi₂. The energies in sites count from that lowest site at the interface. Every cell is neutral and has one dopant, so in an interior too the dopants form a sheet. Its carriers can pass to the other side, 1 to 2 nm away, so that reference isn't a bulk crystal's at a set Fermi level. The shift is the doped cell's barrier for electrons less the clean cell's, from the electrostatic potential at the deep atoms of each side, so that it includes any band bending in the first 1 to 2 nm. The barrier for holes changes by as much the other way. A barrier lies between the Fermi level and a band edge of bulk Si, and is negative where the Fermi level is in that band. S was also tried in place of Mo or as an interstitial, with DFT only where the potential put that near the lowest. Sites that replace different atoms are compared at the chemical potentials that the crystals Si and MoSi₂ set.", "warnings": ["Some of these results are doubtful; see the notes after them."], "dopant_density_in_1e14_per_cm2": 1.12, "segregation_energy_eV": {"from the interior of Si": {"r2SCAN": null, "HSE06": null}, "from the interior of MoSi₂": {"r2SCAN": -2.51, "HSE06": -2.71}}, "electron_barrier_shift_eV": {"r2SCAN": -0.33, "HSE06": -0.42}, "lowest_site_at_the_interface": {"relaxed_in": "r2SCAN", "place": "the third atomic layer of Si", "sort": "in place of Si", "height_over_the_boundary_A": -3.3, "neighbours": "2 Si at 2.24 to 2.25 Å", "replaces_atom": 124}, "partition_energy_eV": {"inside MoSi₂ less inside Si": {"r2SCAN": null, "HSE06": null}}, "barriers_eV": {"r2SCAN": {"clean": {"for electrons": 0.61, "for holes": 0.17}, "doped": {"for electrons": 0.28, "for holes": 0.5}}, "HSE06": {"clean": {"for electrons": 0.82, "for holes": 0.33}, "doped": {"for electrons": 0.4, "for holes": 0.75}}}, "at_a_lower_density_in_r2SCAN": {"dopant_density_in_1e14_per_cm2": 0.56, "segregation_energy_eV": {"from the interior of Si": -2.53, "from the interior of MoSi₂": -2.61}, "electron_barrier_shift_eV": -0.11, "neighbours_at_the_interface": "2 Si at 2.23 Å"}, "sites": [{"relaxed_in": "r2SCAN", "place": "the interior of Si", "sort": "in place of Si", "height_over_the_boundary_A": -13.6, "neighbours": "2 Si at 2.20 Å", "replaces_atom": 96, "an_atom_beside_it_bonds_to_one_beside_its_copy_in_the_next_cell": true, "largest_move_of_another_atom_A": 0.8, "counts_as_the_interface": false, "energy_eV": {"r2SCAN": 1.98, "HSE06": 2.1}, "raises_the_upper_ends_levels_against_the_lowers_by_eV": {"r2SCAN": -0.19}}, {"relaxed_in": "r2SCAN", "place": "the seventh atomic layer of Si", "sort": "in place of Si", "height_over_the_boundary_A": -8.4, "neighbours": "4 Si at 2.33 to 2.64 Å", "replaces_atom": 68, "counts_as_the_interface": false, "energy_eV": {"r2SCAN": 2.13}, "raises_the_upper_ends_levels_against_the_lowers_by_eV": {"r2SCAN": 0.54}}, {"relaxed_in": "r2SCAN", "place": "the third atomic layer of Si", "sort": "in place of Si", "height_over_the_boundary_A": -3.3, "neighbours": "2 Si at 2.24 to 2.25 Å", "replaces_atom": 124, "counts_as_the_interface": true, "energy_eV": {"r2SCAN": 0.0, "HSE06": 0.0}, "electron_barrier_shift_eV": {"r2SCAN": -0.33, "HSE06": -0.42}}, {"relaxed_in": "r2SCAN", "place": "the first atomic layer of Si", "sort": "in place of Si", "height_over_the_boundary_A": -0.3, "neighbours": "2 Si at 2.19 to 2.54 Å and 1 Mo at 2.55 Å", "replaces_atom": 114, "counts_as_the_interface": true, "energy_eV": {"r2SCAN": 0.44}, "electron_barrier_shift_eV": {"r2SCAN": -0.08}}, {"relaxed_in": "r2SCAN", "place": "the first atomic layer of MoSi₂", "sort": "in place of Si", "height_over_the_boundary_A": 0.1, "neighbours": "2 Si at 2.21 to 2.25 Å and 1 Mo at 2.53 Å", "replaces_atom": 190, "moved_off_that_site_A": 0.7, "counts_as_the_interface": true, "energy_eV": {"r2SCAN": 0.41}, "electron_barrier_shift_eV": {"r2SCAN": 0.08}}, {"relaxed_in": "r2SCAN", "place": "the first atomic layer of MoSi₂", "sort": "in place of Si", "height_over_the_boundary_A": 0.5, "neighbours": "3 Si at 2.14 to 2.65 Å and 2 Mo at 2.65 to 2.75 Å", "replaces_atom": 190, "moved_off_that_site_A": 0.6, "counts_as_the_interface": true, "energy_eV": {"r2SCAN": 0.25}, "electron_barrier_shift_eV": {"r2SCAN": 0.03}}, {"relaxed_in": "r2SCAN", "place": "the first atomic layer of MoSi₂", "sort": "in place of Si", "height_over_the_boundary_A": 0.7, "neighbours": "2 Si at 2.16 to 2.24 Å and 2 Mo at 2.60 to 2.65 Å", "replaces_atom": 191, "moved_off_that_site_A": 0.4, "counts_as_the_interface": true, "energy_eV": {"r2SCAN": 0.36}, "electron_barrier_shift_eV": {"r2SCAN": -0.1}}, {"relaxed_in": "r2SCAN", "place": "the interior of MoSi₂", "sort": "in place of Si", "height_over_the_boundary_A": 8.8, "neighbours": "5 Mo at 2.50 to 2.70 Å and 2 Si at 2.64 to 2.65 Å", "replaces_atom": 230, "counts_as_the_interface": false, "energy_eV": {"r2SCAN": 2.51, "HSE06": 2.71}}], "change_in_an_electrons_potential_energy": {"about": "In r²SCAN, with the dopant on that lowest site: the median over the other atoms in slices of 4 Å, against the deep atoms of Si.", "height_over_the_boundary_A": [-29, -26, -22, -18, -14, -10, -6, -2, 2, 5, 10, 14], "eV": [0.0, 0.0, 0.0, 0.0, 0.0, 0.0, 0.0, 0.13, 0.21, 0.27, 0.31, 0.35]}, "why_null": ["For r²SCAN's segregation energy from Si, HSE06's segregation energy from Si, r²SCAN's partition energy and HSE06's partition energy: a site's form may exist only in a dense sheet, and no wider cell bore it out."], "structures": {"about": "Cartesian positions in Å, both relaxed in r²SCAN. The doped one has the lowest site at the interface, and began from PET-MAD's relaxed structure. Atoms count from 1.", "cell": [[-7.6993, 0.0, 0.0], [-3.8496, -11.5489, 0.0], [0.0, 0.0, 58.7172]], "boundary_z": 36.64, "held_atoms": [1, 2, 9, 10, 17, 18, 25, 26, 33, 34, 41, 42, 49, 50, 51, 52, 53, 54, 55, 56, 57, 58, 59, 60, 198, 199, 200, 201, 202, 203, 210, 211, 212, 213, 214, 215, 222, 223, 224, 225, 226, 227, 234, 235, 236, 237, 238, 239, 246, 247, 248, 249, 250, 251], "clean": ["Si -3.856 -9.312 7.873", "Si -5.780 -1.961 9.158", "Si -5.780 -0.032 10.518", "Si -3.855 -3.843 11.878", "Si -3.855 -1.918 13.239", "Si -1.930 -5.771 14.599", "Si -1.930 -3.846 15.961", "Si -7.704 -7.695 17.320", "Si -3.856 -5.462 7.873", "Si -9.630 -9.660 9.159", "Si -9.630 -7.731 10.518", "Si -7.705 -11.543 11.878", "Si -7.705 -9.618 13.238", "Si -1.930 -1.921 14.600", "Si -5.779 -11.545 15.961", "Si -7.704 -3.846 17.322", "Si -7.705 -9.312 7.873", "Si -1.931 -1.961 9.158", "Si -1.931 -0.032 10.518", "Si -7.705 -3.843 11.878", "Si -7.705 -1.918 13.239", "Si -5.780 -5.771 14.599", "Si -5.780 -3.846 15.961", "Si -3.855 -7.696 17.321", "Si -7.705 -5.462 7.873", "Si -5.781 -9.660 9.159", "Si -5.780 -7.731 10.518", "Si -3.855 -11.543 11.878", "Si -3.855 -9.618 13.238", "Si -5.780 -1.921 14.600", "Si -9.629 -11.545 15.961", "Si -3.855 -3.846 17.322", "Si -7.705 -1.613 7.873", "Si -5.780 -5.810 9.159", "Si -5.780 -3.881 10.518", "Si -3.855 -7.693 11.878", "Si -3.855 -5.768 13.238", "Si -9.629 -9.621 14.599", "Si -9.630 -7.696 15.960", "Si -7.704 -11.544 17.322", "Si -3.856 -1.613 7.873", "Si -9.630 -5.810 9.159", "Si -1.930 -3.881 10.518", "Si -7.705 -7.693 11.878", "Si -7.705 -5.768 13.238", "Si -5.780 -9.621 14.599", "Si -5.780 -7.696 15.959", "Si -3.854 -11.544 17.322", "H -3.856 -7.839 7.670", "H -3.856 -9.879 6.500", "H -3.855 -6.029 6.500", "H -3.856 -3.989 7.670", "H -7.705 -7.839 7.670", "H -7.705 -9.879 6.500", "H -7.705 -3.989 7.671", "H -7.705 -6.029 6.500", "H -7.705 -0.140 7.669", "H -7.705 -2.180 6.500", "H -3.856 -0.140 7.670", "H -3.856 -2.179 6.500", "Si -7.704 -5.772 18.683", "Si -5.779 -9.619 20.045", "Si -5.778 -7.695 21.409", "Si -3.854 -11.541 22.764", "Si -3.854 -9.621 24.134", "Si -5.785 -1.925 25.479", "Si -5.780 -0.010 26.845", "Si -3.849 -3.821 28.200", "Si -7.704 -1.921 18.682", "Si -5.779 -5.772 20.044", "Si -5.779 -3.847 21.402", "Si -3.854 -7.694 22.774", "Si -3.852 -5.767 24.134", "Si -9.625 -9.623 25.494", "Si -9.617 -7.693 26.849", "Si -3.863 -0.011 28.216", "Si -3.855 -5.772 18.683", "Si -9.629 -9.618 20.045", "Si -9.629 -7.695 21.410", "Si -7.705 -11.545 22.766", "Si -7.702 -9.623 24.131", "Si -1.932 -1.921 25.478", "Si -1.936 -0.008 26.852", "Si -7.713 -3.837 28.231", "Si -3.854 -1.920 18.682", "Si -1.930 -5.773 20.044", "Si -1.930 -3.847 21.402", "Si -7.702 -7.695 22.771", "Si -7.700 -5.766 24.128", "Si -5.780 -9.624 25.497", "Si -5.778 -7.690 26.848", "Si -0.005 -0.020 28.202", "Si -7.704 -9.618 18.683", "Si -1.929 -1.920 20.044", "Si -5.780 -11.544 21.404", "Si -7.704 -3.845 22.762", "Si -7.707 -1.919 24.118", "Si -5.779 -5.762 25.495", "Si -5.787 -3.834 26.859", "Si -3.848 -7.688 28.197", "Si -3.854 -9.619 18.683", "Si -5.779 -1.920 20.044", "Si -9.629 -11.543 21.404", "Si -3.854 -3.849 22.763", "Si -3.858 -1.925 24.121", "Si -1.922 -5.766 25.491", "Si -1.924 -3.835 26.847", "Si -7.695 -7.692 28.221", "Si -3.836 -1.923 29.603", "Si -1.973 -5.756 30.933", "Si -1.922 -3.853 32.334", "Si -7.795 -7.653 33.459", "Si -7.775 -5.882 34.981", "Si -6.288 -8.710 36.560", "Si -7.705 -9.632 29.564", "Si -1.915 -1.905 30.991", "Si -5.693 -11.505 32.349", "Si -7.692 -3.898 33.704", "Si -7.542 -2.010 35.078", "Si -5.976 -6.318 36.410", "Si -7.694 -1.919 29.611", "Si -5.763 -5.743 30.910", "Si -5.752 -3.871 32.350", "Si -4.010 -7.735 33.654", "Si -3.949 -5.806 35.091", "Si -9.625 -8.876 36.279", "Si -3.852 -9.633 29.526", "Si -5.756 -1.939 30.973", "Si -9.564 -11.528 32.285", "Si -3.821 -3.825 33.734", "Si -3.722 -1.792 35.027", "Si -9.705 -6.485 36.242", "Si -3.859 -5.746 29.537", "Si -9.650 -9.627 30.901", "Si -9.777 -7.708 32.252", "Si -7.647 -11.451 33.667", "Si -7.757 -9.443 34.928", "Si -1.781 -1.751 36.389", "Si -7.719 -5.766 29.590", "Si -5.757 -9.648 30.892", "Si -5.836 -7.704 32.189", "Si -7.574 -0.044 33.706", "Si -3.810 -9.670 35.106", "Si -5.587 -1.819 36.459", "Si -7.582 -3.050 38.649", "Mo -10.034 -7.574 38.612", "Si -8.727 -5.231 38.451", "Si -1.766 -1.847 40.937", "Mo -4.283 -6.435 40.936", "Si -3.026 -4.115 40.914", "Si -3.675 -0.670 43.191", "Mo -6.232 -5.285 43.190", "Si -4.949 -2.950 43.187", "Si -3.536 -5.362 38.739", "Mo -6.191 -9.890 38.767", "Si -4.864 -7.569 38.569", "Si -5.599 -4.145 40.949", "Mo -8.162 -8.740 40.895", "Si -6.857 -6.423 40.871", "Si -7.522 -2.990 43.167", "Mo -10.075 -7.588 43.182", "Si -8.795 -5.267 43.167", "Si -3.630 -9.902 38.716", "Mo -2.417 -2.957 38.682", "Si -1.130 -0.745 38.779", "Si -5.584 -8.735 40.898", "Mo -4.311 -1.810 40.958", "Si -6.887 -11.038 40.931", "Si -7.519 -7.608 43.149", "Mo -6.235 -0.658 43.192", "Si -8.792 -9.876 43.158", "Si -7.470 -7.570 38.577", "Mo -6.272 -0.667 38.702", "Si -8.763 -9.938 38.477", "Si -9.408 -6.447 40.850", "Mo -4.311 -11.044 40.942", "Si -3.007 -8.715 40.914", "Si -3.665 -5.300 43.170", "Mo -6.231 -9.895 43.188", "Si -4.942 -7.570 43.176", "Si -3.705 -0.643 38.687", "Mo -6.192 -5.267 38.728", "Si -5.084 -2.856 38.810", "Si -9.449 -11.054 40.876", "Mo -8.165 -4.115 40.942", "Si -6.892 -1.793 40.904", "Si -3.665 -9.913 43.171", "Mo -2.387 -2.968 43.197", "Si -1.095 -0.643 43.184", "Si -4.937 -10.931 36.826", "Si -4.473 -4.067 36.985", "Si -9.444 -11.068 45.432", "Mo -8.157 -4.126 45.445", "Si -6.870 -1.796 45.433", "Si -3.668 -9.914 47.696", "Mo -2.382 -2.969 47.702", "Si -1.094 -0.642 47.696", "Si -5.594 -8.762 49.956", "Mo -4.307 -1.814 49.956", "Si -6.870 -11.035 49.956", "Si -7.518 -7.607 52.217", "Mo -6.231 -0.659 52.217", "Si -8.794 -9.880 52.217", "Si -1.745 -1.833 45.438", "Mo -4.306 -6.435 45.447", "Si -3.021 -4.109 45.437", "Si -3.670 -0.676 47.697", "Mo -6.232 -5.280 47.701", "Si -4.945 -2.953 47.697", "Si -9.443 -11.072 49.956", "Mo -8.156 -4.124 49.956", "Si -6.870 -1.796 49.956", "Si -3.668 -9.917 52.217", "Mo -2.382 -2.969 52.217", "Si -1.095 -0.641 52.217", "Si -9.442 -6.452 45.432", "Mo -4.308 -11.051 45.446", "Si -3.017 -8.724 45.429", "Si -3.669 -5.297 47.697", "Mo -6.232 -9.898 47.702", "Si -4.944 -7.572 47.696", "Si -5.594 -4.143 49.956", "Mo -8.156 -8.744 49.956", "Si -6.870 -6.415 49.956", "Si -7.518 -2.988 52.217", "Mo -10.081 -7.589 52.217", "Si -8.794 -5.261 52.217", "Si -5.596 -4.145 45.436", "Mo -8.155 -8.744 45.442", "Si -6.871 -6.419 45.432", "Si -7.519 -2.987 47.696", "Mo -10.081 -7.589 47.701", "Si -8.794 -5.263 47.695", "Si -1.744 -1.833 49.956", "Mo -4.307 -6.434 49.956", "Si -3.020 -4.106 49.956", "Si -3.668 -0.678 52.217", "Mo -6.231 -5.279 52.217", "Si -4.944 -2.951 52.217", "Si -5.593 -8.759 45.435", "Mo -4.308 -1.815 45.451", "Si -6.869 -11.033 45.438", "Si -7.519 -7.606 47.695", "Mo -6.232 -0.659 47.701", "Si -8.794 -9.881 47.695", "Si -9.443 -6.452 49.956", "Mo -4.307 -11.053 49.956", "Si -3.020 -8.725 49.956", "Si -3.668 -5.297 52.217", "Mo -6.231 -9.899 52.217", "Si -4.944 -7.570 52.217"], "doped": ["Si -3.856 -9.312 7.791", "Si -5.780 -1.961 9.076", "Si -5.779 -0.030 10.436", "Si -3.854 -3.834 11.796", "Si -3.853 -1.908 13.158", "Si -1.927 -5.755 14.518", "Si -1.926 -3.829 15.881", "Si -7.700 -7.672 17.240", "Si -3.856 -5.462 7.791", "Si -9.630 -9.660 9.076", "Si -9.628 -7.729 10.436", "Si -7.703 -11.534 11.796", "Si -7.702 -9.607 13.157", "Si -1.927 -1.905 14.520", "Si -5.776 -11.527 15.881", "Si -7.700 -3.823 17.243", "Si -7.705 -9.312 7.790", "Si -1.931 -1.961 9.076", "Si -1.929 -0.030 10.436", "Si -7.703 -3.834 11.796", "Si -7.702 -1.908 13.158", "Si -5.777 -5.755 14.518", "Si -5.776 -3.829 15.881", "Si -3.851 -7.672 17.241", "Si -7.705 -5.462 7.791", "Si -5.781 -9.660 9.076", "Si -5.779 -7.729 10.436", "Si -3.854 -11.534 11.796", "Si -3.853 -9.607 13.156", "Si -5.777 -1.905 14.520", "Si -9.625 -11.527 15.881", "Si -3.850 -3.823 17.243", "Si -7.705 -1.613 7.790", "Si -5.780 -5.810 9.076", "Si -5.779 -3.879 10.436", "Si -3.854 -7.684 11.796", "Si -3.852 -5.757 13.157", "Si -9.627 -9.605 14.518", "Si -9.626 -7.678 15.879", "Si -7.700 -11.520 17.243", "Si -3.856 -1.613 7.790", "Si -9.630 -5.810 9.076", "Si -1.929 -3.879 10.436", "Si -7.703 -7.684 11.796", "Si -7.702 -5.757 13.157", "Si -5.777 -9.605 14.518", "Si -5.776 -7.678 15.879", "Si -3.850 -11.521 17.243", "H -3.856 -7.839 7.588", "H -3.856 -9.879 6.418", "H -3.855 -6.029 6.418", "H -3.856 -3.989 7.588", "H -7.705 -7.839 7.587", "H -7.705 -9.879 6.418", "H -7.705 -3.989 7.588", "H -7.705 -6.029 6.418", "H -7.705 -0.140 7.587", "H -7.705 -2.180 6.417", "H -3.856 -0.140 7.588", "H -3.856 -2.179 6.417", "Si -7.699 -5.748 18.604", "Si -5.774 -9.586 19.966", "Si -5.772 -7.662 21.333", "Si -3.847 -11.501 22.684", "Si -3.845 -9.583 24.059", "Si -5.771 -1.874 25.396", "Si -5.765 0.035 26.773", "Si -3.845 -3.753 28.123", "Si -7.699 -1.896 18.603", "Si -5.774 -5.742 19.966", "Si -5.772 -3.815 21.324", "Si -3.847 -7.657 22.699", "Si -3.845 -5.727 24.059", "Si -9.616 -9.581 25.419", "Si -9.608 -7.648 26.772", "Si -3.847 0.034 28.150", "Si -3.849 -5.747 18.604", "Si -9.623 -9.586 19.966", "Si -9.622 -7.662 21.334", "Si -7.697 -11.506 22.685", "Si -7.694 -9.584 24.054", "Si -1.923 -1.874 25.396", "Si -1.927 0.034 26.776", "Si -7.697 -3.767 28.147", "Si -3.849 -1.895 18.603", "Si -1.924 -5.743 19.966", "Si -1.922 -3.815 21.324", "Si -7.696 -7.657 22.696", "Si -7.694 -5.725 24.054", "Si -5.772 -9.582 25.422", "Si -5.769 -7.646 26.773", "Si 0.005 0.018 28.123", "Si -7.699 -9.592 18.603", "Si -1.924 -1.890 19.965", "Si -5.772 -11.510 21.324", "Si -7.697 -3.807 22.685", "Si -7.697 -1.876 24.039", "Si -5.772 -5.716 25.421", "Si -5.776 -3.778 26.775", "Si -3.837 -7.640 28.121", "Si -3.849 -9.593 18.604", "Si -5.773 -1.890 19.965", "Si -9.622 -11.510 21.324", "Si -3.847 -3.812 22.684", "Si -3.847 -1.884 24.038", "Si -1.916 -5.717 25.419", "Si -1.916 -3.780 26.772", "Si -7.688 -7.642 28.146", "Si -3.841 -1.867 29.555", "Si -1.941 -5.650 30.820", "Si -1.901 -3.795 32.291", "Si -7.740 -7.630 33.419", "Si -7.737 -5.863 34.935", "Si -5.925 -8.856 36.304", "Si -7.690 -9.580 29.496", "Si -1.915 -1.853 30.936", "Si -5.728 -11.456 32.300", "Si -7.666 -3.871 33.658", "Si -7.543 -1.991 35.042", "Si -5.897 -6.359 36.312", "Si -7.692 -1.863 29.553", "Si -5.742 -5.659 30.816", "Si -5.739 -3.813 32.293", "S -3.878 -7.606 33.274", "Si -3.927 -5.488 35.259", "Si -9.692 -8.809 36.223", "Si -3.840 -9.594 29.440", "Si -5.766 -1.869 30.934", "Si -9.605 -11.468 32.284", "Si -3.811 -3.722 33.679", "Si -3.696 -1.711 35.012", "Si -9.679 -6.418 36.212", "Si -3.840 -5.684 29.443", "Si -9.644 -9.613 30.820", "Si -9.689 -7.629 32.051", "Si -7.670 -11.376 33.645", "Si -7.758 -9.393 34.939", "Si -1.774 -1.869 36.417", "Si -7.692 -5.698 29.490", "Si -5.735 -9.614 30.820", "Si -5.759 -7.634 32.051", "Si -7.648 0.020 33.694", "Si -3.944 -9.719 35.232", "Si -5.591 -1.763 36.438", "Si -7.602 -3.071 38.632", "Mo -10.025 -7.591 38.581", "Si -8.731 -5.245 38.393", "Si -1.781 -1.870 40.963", "Mo -4.286 -6.444 40.927", "Si -3.032 -4.121 40.924", "Si -3.680 -0.676 43.185", "Mo -6.236 -5.293 43.175", "Si -4.954 -2.954 43.187", "Si -3.550 -5.376 38.778", "Mo -6.160 -9.891 38.705", "Si -4.889 -7.573 38.521", "Si -5.602 -4.155 40.937", "Mo -8.167 -8.748 40.885", "Si -6.854 -6.414 40.879", "Si -7.526 -2.998 43.163", "Mo -10.077 -7.595 43.171", "Si -8.798 -5.272 43.170", "Si -3.605 -9.868 38.779", "Mo -2.429 -2.976 38.679", "Si -1.201 -0.776 38.833", "Si -5.587 -8.752 40.872", "Mo -4.320 -1.812 40.937", "Si -6.889 -11.041 40.910", "Si -7.520 -7.614 43.152", "Mo -6.240 -0.664 43.177", "Si -8.795 -9.884 43.171", "Si -7.456 -7.607 38.702", "Mo -6.300 -0.654 38.688", "Si -8.727 -9.917 38.485", "Si -9.416 -6.451 40.853", "Mo -4.320 -11.051 40.935", "Si -3.009 -8.714 40.937", "Si -3.670 -5.308 43.171", "Mo -6.238 -9.900 43.170", "Si -4.946 -7.579 43.182", "Si -3.728 -0.644 38.662", "Mo -6.181 -5.284 38.694", "Si -5.138 -2.853 38.800", "Si -9.454 -11.061 40.879", "Mo -8.167 -4.127 40.921", "Si -6.901 -1.799 40.900", "Si -3.671 -9.919 43.176", "Mo -2.393 -2.978 43.189", "Si -1.100 -0.646 43.189", "Si -4.515 -11.209 36.938", "Si -4.374 -3.963 36.993", "Si -9.447 -11.075 45.435", "Mo -8.160 -4.130 45.436", "Si -6.873 -1.800 45.434", "Si -3.670 -9.918 47.698", "Mo -2.383 -2.972 47.698", "Si -1.096 -0.643 47.699", "Si -5.594 -8.762 49.956", "Mo -4.307 -1.814 49.956", "Si -6.870 -11.035 49.956", "Si -7.518 -7.607 52.217", "Mo -6.231 -0.659 52.217", "Si -8.794 -9.880 52.217", "Si -1.748 -1.837 45.441", "Mo -4.309 -6.440 45.439", "Si -3.024 -4.114 45.442", "Si -3.672 -0.679 47.699", "Mo -6.233 -5.282 47.697", "Si -4.946 -2.954 47.699", "Si -9.443 -11.072 49.956", "Mo -8.156 -4.124 49.956", "Si -6.870 -1.796 49.956", "Si -3.668 -9.917 52.217", "Mo -2.382 -2.969 52.217", "Si -1.095 -0.641 52.217", "Si -9.445 -6.456 45.437", "Mo -4.311 -11.055 45.438", "Si -3.021 -8.727 45.432", "Si -3.671 -5.300 47.700", "Mo -6.233 -9.901 47.697", "Si -4.945 -7.573 47.698", "Si -5.594 -4.143 49.956", "Mo -8.156 -8.744 49.956", "Si -6.870 -6.415 49.956", "Si -7.518 -2.988 52.217", "Mo -10.081 -7.589 52.217", "Si -8.794 -5.260 52.217", "Si -5.599 -4.150 45.438", "Mo -8.159 -8.747 45.435", "Si -6.874 -6.423 45.433", "Si -7.521 -2.990 47.698", "Mo -10.082 -7.591 47.697", "Si -8.795 -5.263 47.698", "Si -1.744 -1.833 49.956", "Mo -4.307 -6.434 49.956", "Si -3.020 -4.106 49.956", "Si -3.668 -0.678 52.217", "Mo -6.231 -5.279 52.217", "Si -4.944 -2.951 52.217", "Si -5.597 -8.765 45.437", "Mo -4.311 -1.819 45.442", "Si -6.872 -11.036 45.436", "Si -7.521 -7.609 47.698", "Mo -6.234 -0.661 47.696", "Si -8.795 -9.882 47.697", "Si -9.443 -6.452 49.956", "Mo -4.307 -11.053 49.956", "Si -3.020 -8.725 49.956", "Si -3.668 -5.297 52.217", "Mo -6.231 -9.898 52.217", "Si -4.944 -7.570 52.217"]}, "notes_on_the_results": {"warnings": ["On one or more of the main sites, an atom beside S bonds to one beside its copy in the next cell. A lone dopant may not be able to take that form, so any values at the lower density are the better guide."]}, "run_times": ["r²SCAN relaxation in our DFT code, 44 runs (251 to 252 atoms): 297 to 1,340 s each on 16 vCPUs (AMD EPYC, Intel Xeon).", "search of the dopant's sites with the learned potential PET-MAD (251 atoms): 874 s on 16 vCPUs (Intel Xeon).", "r²SCAN single point in our DFT code, 12 runs (2 to 251 atoms): 3 to 397 s each on 16 vCPUs (AMD EPYC).", "r²SCAN single point in our DFT code, 13 runs (251 to 502 atoms): 242 to 569 s each on 32 vCPUs (AMD EPYC).", "HSE06 single point in our DFT code, 8 runs (251 atoms): 137 to 544 s each on 32 vCPUs (AMD EPYC).", "r²SCAN relaxation in our DFT code, 4 runs (502 atoms): 747 to 948 s each on 32 vCPUs (AMD EPYC).", "r²SCAN band edges of a bulk crystal in our DFT code, 2 runs (2 atoms): 5 s each on 16 vCPUs (AMD EPYC).", "HSE06 band edges of a bulk crystal in our DFT code (2 atoms): 7 s on 16 vCPUs (AMD EPYC)."]}